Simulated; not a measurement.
{"formula": "Nb3RuB7", "space_group": "Cmcm", "property": "optical response and colour of a metal", "method": {"name": "r²SCAN", "program": "dft", "known_error": "In our tests on 21 metals, its reflectance near 633 nm missed the measured one by 4 percentage points in the median, but by 19 to 28 in copper, TiN and AuAl₂, and in an earlier test by 38 in VN."}, "notes": ["The spectrum is that of independent particles, without local fields or spin–orbit coupling. The free electrons' damping isn't calculated, but taken as 0.1 eV. The transitions between bands are smeared by 0.1 eV, and their lifetimes, which would smooth peaks and dips, are left out.", "A reflectance is a flat surface's at normal incidence, and the colour is that of its mirror reflection in daylight. They and ε are means over polarisations. The film is free-standing and has that mean ε, and the sunlight is AM1.5G. The sphere is far smaller than the wavelength, and a value for a range is a mean over photon energy.", "The lowest plasmon is taken as the first energy at which ε₁ rises through zero with an ε₂ under 2, or under 5 if that zero is sharp. The strongest peak of energy loss can lie far higher. Over 8 eV ε₁ often grazes zero, so the plasmon can be many eV wide, and another zero could have counted. Its energy hasn't been tested against measurement."], "structure": {"cell": {"a": 3.254, "b": 14.432, "c": 8.892}, "sites": [["Nb", "4c", 0, 0.2499, 0.25], ["Nb", "8f", 0, 0.1084, 0.5548], ["Ru", "4c", 0, 0.0486, 0.25], ["B", "4c", 0, 0.4294, 0.25], ["B", "8f", 0, 0.2721, 0.5335], ["B", "8f", 0, 0.3657, 0.6493], ["B", "8f", 0, 0.4862, 0.5917]], "relaxed_in": "r²SCAN", "starting_structure": "a calculated one from the Alexandria database"}, "values": {"unscreened_plasma_energy_of_free_electrons_eV": 3.89, "least_unscreened_plasma_energy_over_polarisations_eV": 3.46, "polarisation_of_plasmon_and_onset": "along c", "lowest_plasmon_eV": 23.72, "interband_onset_eV": null, "reflectance_percent": {"450 nm": 56, "550 nm": 63, "633 nm": 66, "650 nm": 66}, "permittivity_at_633_nm": {"ε1": -9.1, "ε2": 28}, "interband_ε2": {"0.5 eV": 80, "0.75 eV": 67, "1 eV": 69, "1.25 eV": 50, "1.5 eV": 41, "2 eV": 27, "3 eV": 14, "5 eV": 10}, "plasmonic_quality_−ε1/ε2_at_633_nm": 0.32, "colour_CIELAB": {"L*": 83, "a*": 0, "b*": 6, "C*": 6}, "sunlight_absorbed_by_an_opaque_piece_percent": 35, "daylight_through_a_10_nm_film_percent": 18, "width_of_hyperbolic_range_eV": 0.0, "absorption_of_a_small_sphere_in_water_um2_per_um3": {"400 to 700 nm": 14, "700 to 1350 nm": 3.1}, "mean_interband_ε2_from_800_to_2500_nm": 60}, "ground_state": {"method": "r²SCAN", "program": "dft", "energy_above_hull_meV_per_atom": 69, "magnetic_order": "none"}, "notes_on_the_results": {"notes": ["The free electrons' plasma energy is 3.89 eV (4.0 along a, 3.5 along b and 4.2 along c). The plasmon is given for light polarised along c, where the crystal conducts best. That polarisation's ε₁ first rises through zero at 0.67 eV, but with an ε₂ of 66 that is too damped to count as a plasmon. The lowest zero that is sharp, or has little loss, is the plasmon at 23.72 eV.", "For light polarised along c, the ε₂ of the transitions between bands is already over 1 at 0.3 eV, the lowest energy that is looked at, so no onset is given. A clear window, in which it stays under 1 just above the plasmon, is looked for only where the plasmon lies under 5 eV.", "The absorption of a small sphere of it in water has no strong, clear peak between 0.5 and 5 eV, but rises to 39 μm² per μm³ by 5 eV. The sphere's plasmon needs ε₁ near −3.5 and a small ε₂.", "From 6.29 eV to 7.20 eV, ε₁ is negative for one polarisation and positive for another, and that is the widest of several such stretches. But to count as hyperbolic it has to be larger in size than ε₂ in both, and no such range is 0.05 eV wide. Within that stretch it comes nearest at 7.08 eV, where ε is 0.58 + 9.7i along a, −0.40 + 8.6i along b and −0.49 + 8.7i along c."]}, "run_times": {"this_property": ["r²SCAN single point with independent-particle optics (22 atoms, 270 k-points, 190 bands, k·p interpolation between the k-points): 61 s on 16 vCPUs (AMD EPYC)."]}}